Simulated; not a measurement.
{"formula": "Ta2Fe3Ge", "space_group": "P6_3/mmc", "property": "relaxed structure and formation energy", "method": {"name": "r²SCAN", "program": "dft", "known_error": "On magnetic metals in our tests, it missed measured formation enthalpies by 0.08 eV per atom and volumes by 2% on average. Its competing phases and elements may have used any of our builds. Put on one zero, their energies agreed within 0.13 meV per atom in nine of ten, but about one magnetic run in fifty ended in another state."}, "notes": ["A learned potential took the relaxation's first steps, and DFT finished it. No distortion of lower symmetry was looked for, except any that an order of spins or orbitals brings, so the crystal may be unstable against one.", "The values with spin–orbit coupling rest on a further run, with no atom moved and the spins started along c. All the others leave it out.", "The hull is built from a list of measured and predicted phases of these elements, in the same method. Most of those were relaxed by a learned potential and then loosely by DFT, which in a few left the potential's cell as it was.", "In our tests the cohesive energies of 22 transition metals missed by 0.4 eV per atom on average, and a compound carries its elements' errors in proportion.", "The states at the Fermi level are averaged over about 0.1 eV.", "The formation energy is relative to bcc Ta, ferromagnetic bcc Fe and diamond Ge.", "Our list of phases has no other structure of this formula, so none was compared.", "r²SCAN puts the magnetic metals Cr, Fe and Co too low in energy beside many of their compounds, so one that has been made can seem unstable, most of all where that element is among its competing phases. In our tests, the formation energies of CoSb, Co₂P, Zr₂Co, HfCo₂, FeGe, FeSi and Cr₃Si lay about 0.1 to 0.2 eV per atom above measured ones, but those of Pt's alloys with Cr or Fe (CrPt₃, FePt, FePt₃ and Fe₃Pt) lay about as far below.", "r²SCAN can give a metal moments that are too large, or that the real one lacks, and can choose the wrong order."], "values": {"formation_energy_eV_per_atom": -0.24, "energy_above_hull_meV_per_atom": 0, "cohesive_energy_eV_per_atom": 5.87, "band_gap_eV": 0.0, "states_at_fermi_level_per_eV_per_atom": 0.88, "unenhanced_sommerfeld_coefficient_mJ_per_K2_per_mol_of_atoms": 2.09, "density_g_per_cm3": 12.22, "volume_Å3_per_atom": 13.63, "magnetic_order": "antiferromagnetic", "kind_of_order_is_decided_in_this_method": true, "net_moment_μB_per_formula_unit": 0.0, "formation_energy_with_spin_orbit_eV_per_atom": -0.244, "band_gap_with_spin_orbit_eV": 0.0, "states_at_fermi_level_with_spin_orbit_per_eV_per_atom": 0.88, "dimensions_of_bonding": 3, "is_polar": false, "nearest_neighbours_Å": {"Fe–Fe": 2.34, "Fe–Ge": 2.48, "Ta–Ge": 2.84}, "neighbours": {"Ta": "3 Ge at 2.84 Å, 9 Fe (6 at 2.84 and 3 at 2.88 Å) and 4 Ta (3 at 2.98 and 1 at 2.99 Å)", "Fe": "4 Fe (2 at 2.34 and 2 at 2.50 Å), 2 Ge at 2.48 Å and 6 Ta (4 at 2.84 and 2 at 2.88 Å) [icosahedron]", "Ge": "6 Fe at 2.48 Å and 6 Ta at 2.84 Å [icosahedron]"}, "lowest_mixture_of_other_formulas": [{"formula": "Ta5Ge3", "space_group": "I4/mcm", "share_of_atoms": 0.444, "formation_energy_eV_per_atom": -0.418, "structure_is_from": "our own calculations"}, {"formula": "TaFe5", "space_group": "F-43m", "share_of_atoms": 0.333, "formation_energy_eV_per_atom": -0.043, "structure_is_from": "Alexandria"}, {"formula": "Fe", "share_of_atoms": 0.222}], "energy_above_that_mixture_meV_per_atom": -39}, "structure": {"cell": {"a": 4.84, "c": 8.063}, "sites": [["Ta", "4f", "1/3", "2/3", 0.0649], ["Fe", "6h", 0.828, 0.656, 0.25], ["Ge", "2a", 0, 0, 0]], "relaxed_in": "r²SCAN", "before_relaxation": {"source": "a calculated one, made by putting other elements into a structure from the Materials Project or the Crystallography Open Database and relaxing it with the learned potential PET-OMat", "space_group": "P6_3/mmc", "cell": {"a": 4.865, "c": 7.917}, "sites": [["Ta", "4f", "1/3", "2/3", 0.0656], ["Fe", "6h", 0.8269, 0.6538, 0.25], ["Ge", "2a", 0, 0, 0]]}}, "notes_on_the_results": {"notes": ["The relaxed crystal is itself among the listed phases, one from Alexandria."]}, "run_times": {"relaxation_and_ground_state": ["The learned potential PET-OMat, first guess at the structure, which DFT may not use (12 atoms): 10 s on 4 vCPUs (AMD EPYC).", "r²SCAN single point, 18 runs: from 6 s (12 atoms, 75 k-points, spin-polarised) to 3.4 min (12 atoms, 320 k-points, spin-polarised, light settings) on 4 vCPUs, summing to 13 min.", "r²SCAN single point, 5 runs (spin-polarised): from 13 s (12 atoms, 320 k-points, light settings) to 31 s (12 atoms, 600 k-points) on 16 vCPUs, summing to 1.7 min.", "r²SCAN relaxation, 2 runs (12 atoms, 320 k-points, spin-polarised): 9 s (6 steps) and 55 s (5 steps) on 16 vCPUs (AMD EPYC).", "r²SCAN relaxation (12 atoms, 320 k-points, spin-polarised, 5 steps): 44 s on 4 vCPUs (Intel Xeon 6975P-C).", "r²SCAN single point with band energies (12 atoms, 600 k-points, bands at 128 k-points, spin-polarised): 74 s on 4 vCPUs (AMD EPYC).", "r²SCAN single point with density of states (12 atoms, 144 k-points, 1,152-point k-mesh for the density of states, spin-polarised): 40 s on 16 vCPUs (AMD EPYC).", "r²SCAN+SOC single point with density of states (12 atoms, 144 k-points, 1,152-point k-mesh for the density of states): 2.5 min on 16 vCPUs (AMD EPYC).", "Together these used 2.6 vCPU-hours."]}}